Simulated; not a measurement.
{"formula": "RhCuZn2", "space_group": "Fm-3m", "property": "orbital make-up of the electronic states", "method": {"name": "r²SCAN, with Löwdin's projections of the states", "program": "our DFT code", "known_error": "In our tests on 61 crystals, our DFT code and VASP agreed within 0.05 eV on a centre and 1 point on a share nine times in ten, but another choice of orbitals often changes a share by 10 to 60% of itself, and typically moves a centre by 0.1 eV, or by 0.3 for an early metal's d and 0.7 for a metal's p."}, "notes": ["Our DFT code projects the states on free atoms' orbitals, made orthogonal by Löwdin's method, and our own script averages over energy, so counts and shares are approximate.", "A shell's centre is the mean energy of the middle 80% of its filled states, over all its element's atoms, and its marks are the means around their 10% and 90% points. Its count includes its share of the bonds, so a formally empty shell has one too.", "In our tests against measurement (in arXiv:1505.05245 and arXiv:2007.11150), r²SCAN put the d states of Zn and Cd 1.6 to 3.2 eV too high.", "Energies are from the Fermi level, and states are counted down to −12 eV, or −17 for Zn 3d. A shell may have gaps between its marks, so its centre is a mean and needn't be a level. Weight in a distant band can pull a mark far out, and the centre too.", "Densities of states are of both spins, and are converged to about 5%, except beside narrow peaks and in dips. Those at the Fermi level are averaged over about 0.1 eV, so beside a steep edge they take in its tail."], "caution": "Some of these results are doubtful; see the notes after them.", "structure": {"cell": {"a": 5.911}, "sites": [["Rh", "4a", 0, 0, 0], ["Cu", "4b", 0.5, 0.5, 0.5], ["Zn", "8c", 0.25, 0.25, 0.25]], "relaxed_in": "r²SCAN", "starting_structure": "a calculated one from the Open Quantum Materials Database"}, "values": {"filled_shells": {"Rh 4d": {"electrons_per_atom": 8.9, "centre_eV": -2.53, "lower_mark_eV": -5.3, "upper_mark_eV": -1.2}, "Cu 3d": {"electrons_per_atom": 9.8, "centre_eV": -3.35, "lower_mark_eV": -4.5, "upper_mark_eV": -2.3}, "Zn 3d": {"electrons_per_atom": 10.0, "centre_eV": -7.53, "lower_mark_eV": -7.9, "upper_mark_eV": -6.7}}, "states_at_the_fermi_level_per_eV_per_atom": 0.39, "mean_states_per_eV_per_atom_in_ranges_from_the_fermi_level": {"−1.5 to 0 eV": 0.42, "−0.3 to 0 eV": 0.37, "0 to 0.3 eV": 0.39, "0 to 1.5 eV": 0.32}, "shares_at_the_fermi_level_percent": {"Rh 4d": 38, "Cu 3d": 8, "Zn 3d": 1, "the rest": 52}, "states_at_the_fermi_level_per_eV_per_atom_of_its_element": {"Rh 4d": 0.6, "Cu 3d": 0.12, "Zn 3d": 0.011}}, "ground_state": {"method": "r²SCAN", "program": "our DFT code", "energy_above_hull_meV_per_atom": 52, "magnetic_order": "none"}, "notes_on_the_results": {"notes": ["Within 1.5 eV of the Fermi level the density of states, per eV and atom and averaged over about 0.1 eV, is highest (1.12) at −1.40 eV. Within 1.5 eV of the Fermi level it is lowest (0.21) at −0.80 eV.", "The rest of the states lies in shells that aren't named, such as most elements' outer s, or in no orbital, as between the atoms. At the Fermi level it is so large that the named shells are a poor description. Most metals' empty p shells aren't projected on, so their neighbours' counts and shares take in part of that weight.", "The remaining notes are on the crystal's structure and ground state.", "The crystal lies 52 meV per atom above another structure of this formula, one from OQMD in space group P4/mmm."]}, "run_times": {"this_property": ["Our DFT code, r²SCAN single point with density of states (4 atoms, 10×10×10 k-mesh, 19×19×19 k-mesh for the density of states): 9 s on 4 vCPUs (AMD EPYC)."]}}